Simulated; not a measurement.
{"property": "capture of carriers at a defect's level", "host": "wurtzite ZnO", "formula": "ZnO", "space_group": "P6_3mc", "defect": "Ag on a site of Zn next to a vacancy of Zn", "symbol": "Ag_Zn–v_Zn", "level": "(0/-1)", "series": ["Capture at the levels of Ag_Zn–v_Zn in wurtzite ZnO", "Capture at the (0/-1) level of Ag_Zn in wurtzite ZnO, alone and with a neighbouring defect", "Capture at the (0/-1) level of v_Zn in wurtzite ZnO, alone and with a neighbouring defect"], "method": "Every value is calculated by DFT, and not measured, in our plane-wave PAW DFT code. Each is under its method's name: the screened hybrid HSE06; DD-r²SCAN, which is r²SCAN with a share of 1/ε∞ = 0.229 of unscreened exact exchange; the middle-range hybrid HISS; or plain r²SCAN, whose gap is too narrow. The cell has 140 sites, on r²SCAN's lattice, with one mean-value k-point and smooth cutoffs centred on 510 eV (HSE06 and HISS) and 540 eV (DD-r²SCAN and r²SCAN). Each charge's start came from a search of many sites, shapes and spins in r²SCAN and HSE06, on an earlier build. HSE06 relaxed those starts. To find two states that a downhill path joins, one charge's structure is then given the other charge and relaxed. Each method relaxed both states at those spins, and followed each along the line through the minima, with closed shells kept unpolarised. Lower electronic states were searched for at both minima's structures, and not at the other points. The points take a looser SCF tolerance than the default, which moved a test's energy by under 0.2 meV. Where the carrier leaves its orbital on the defect, the difference of the two curves is extended as a straight line. Levels have Kumagai and Oba's correction (Phys. Rev. B 89, 195205), and count from that method's own band edges. The ions beyond the cell are added, as a second vibration that a point charge displaces, to the relaxation energies, Huang–Rhys factors, light, barriers and cross-sections. Cross-sections follow Alkauskas, Yan and Van de Walle (Phys. Rev. B 90, 075202), on each method's anharmonic curves. All take HSE06's electron–phonon coupling with the bands within 26 meV of the edge, uncorrected for the cell's charge, and a point charge's Sommerfeld factor at HSE06's harmonic mean mass. That analysis is by our own code. There is no spin–orbit coupling, dispersion term, vibrational entropy or narrowing of the gap by vibrations.", "lab_check": {"result": "This kind missed most of the marks that were set before it was compared with measurements. Only its levels passed. The figures are HSE06's, mostly for Si, Ge and GaN, and no gate oxide or silicon nitride was checked.", "levels": "Passed in HSE06 and DD-r²SCAN, and missed in the other two. 55 of 57 were found, and missed by 0.13 eV on average (10% of the gap), and by up to 0.67. DD-r²SCAN's missed by 0.13, HISS's by 0.18 and r²SCAN's by 0.28. Differences within a host missed by 0.14 eV, which is 90% of their mean size, though those over 0.2 eV had the right sign in 93% of pairs. The only three in oxides (Ga₂O₃ and ZnO) were all about 0.4 eV too shallow (34 to 71% of their depth). HSE06's gaps of GaN and AlN are 8% too narrow, and the other hybrids' 5 to 16% too wide. Oxides' gaps may be further off.", "relaxation_energies": "Missed. 20 were too large by 0.17 eV on average (53% of the measured mean), as an offset and not a factor, and the other hybrids' were larger still. In GaN about 0.07 eV of that comes from how the measured ones are defined. Changes within a host were good to 28%, and those over 0.1 eV had the right sign in 96% of pairs. Ten phonon energies were 37% too low, largely as they leave out the ions beyond the cell.", "light": "Missed. All 16 energies were too low, by 0.45 eV on average (17%; DD-r²SCAN's missed by 12% and HISS's by 11%) and by up to 1.3 in ZnO, though changes over 0.2 eV within a host all had the right sign. Ten widths in GaN were within 11% on average, but their order was unreliable.", "cross_sections": "Missed badly. 30 of 44 got a value. The 16 that release under three times their relaxation energy were off by a median factor of 10, and by up to 10⁵. The other 14 were off by a median factor of about 6,000, and by up to 10¹⁰ or more, nearly all too low, as were all 7 at attractive centres.", "barriers": "Missed. The cross-sections' own had a value for only 11, which missed by 0.02 eV on average, or as much as their size. Of the 16 classical barriers on the curves, 8 were under 0.1 eV, and the rest were 0.12 to 2.3 eV. So a high barrier or a small cross-section here doesn't show that the real capture is slow."}, "known_error": "A random sample, of 69 levels of 25 defects, was repeated in HSE06 in a cell about twice as large, at one k-point. In gaps over 2 eV the levels moved by 0.3% of the gap on average, the relaxation energies by 1.5% of their mean and the barriers by 5% of theirs. In narrower gaps those were 1.3%, 7% and 27%, the last mostly in a few cases. Cross-sections typically moved under twofold, but at worst by over 10⁵ (in Ge). By the later, fuller set of those repeats, about one in nine distances between the minima, and one in seven Huang–Rhys factors, moved by 10% or more. Searching 26 crossings in all coordinates changed their barriers by about 20% of their mean, and lowered 5 by over 0.1 eV. In a small cell, VASP's HSE06 repeated 172 sums of the two relaxation energies to 0.3% of their mean in the wider gaps, and to 0.5% in the narrower. In one more it ended in another electronic state, and was 55% higher. A barrier that rests on an extended curve is rough. Searching 61 defects again, with three times the random moves, found a lower state at 7 of their 183 stable charges (4%).", "definitions": "Q is the mass-weighted distance along the straight line from the higher charge's minimum (x = 0) to the lower's (x = 1). A charge's relaxation energy is its energy at the other's structure above its own minimum. Its phonon energy is from the cell's curvature along Q about that minimum, and its Huang–Rhys factor counts the phonons in its relaxation. A barrier on the curves is the least classical energy at which the two states meet, with the carrier at its band's edge. Tunnelling or a crossing off the line can make a real activation energy far lower, and a repulsive centre's field adds to it. Marcus's is (released − λ)²/4λ, for the mean relaxation energy λ, where the two are within twofold. A capture is inverted if it releases more than the final charge's relaxation energy. Light's energies are vertical ones, between the level and that band's edge. They're given where they lie in the gap and both charges keep the carrier on the defect, and don't show that it glows. A width is at half height, for a Gaussian. It takes one vibration along the line for all those in the cell, and so is narrower than they would give wherever soft and stiff ones both take part. A cross-section is for direct capture by many phonons alone, into one final structure, and is the coefficient over √(3kT/m), with the density-of-states mass. It leaves out capture through excited or hydrogen-like states, other vibrations, Auger capture and light, so a real one can be far larger. The carrier is taken to be in its band, though many oxides trap holes by themselves. A host's atom between the sites, with an empty site beside it, has sometimes just swung aside by about 1 Å, with its bonds whole. A small v is a vacancy.", "notes_with_values_in_HSE06_unless_they_name_another_method": ["Some of these results are doubtful; see the notes after them."], "band_gap_eV": {"HSE06": 2.54, "DD-r²SCAN": 3.35, "HISS": 3.46, "r²SCAN": 1.26}, "level_above_valence_band_eV": {"HSE06": 0.73, "DD-r²SCAN": 1.24, "HISS": 1.24, "r²SCAN": 0.14}, "distance_between_the_minima_u½Å": {"HSE06": 2.41, "DD-r²SCAN": 2.5, "HISS": 2.59, "r²SCAN": 0.87}, "longest_move_of_an_atom_Å": {"HSE06": 0.14, "DD-r²SCAN": 0.14, "HISS": 0.15, "r²SCAN": 0.05}, "part_of_each_relaxation_energy_from_ions_beyond_the_cell_eV": 0.21, "states": [{"charge": 0, "net_spin_μB": 1, "structure_in_HSE06": "One Ag lies 0.68 Å from a 4-fold site of Zn, with 4 O at 1.89 to 2.30 Å. A 4-fold site of Zn is empty, 2.54 Å from the Ag.", "relaxation_energy_eV": {"HSE06": 0.63, "DD-r²SCAN": 0.81, "HISS": 0.93, "r²SCAN": 0.23}, "phonon_energy_meV": {"HSE06": 27, "DD-r²SCAN": 28, "HISS": 29, "r²SCAN": 14}, "Huang_Rhys_factor": {"HSE06": 19.0, "DD-r²SCAN": 24.0, "HISS": 28.0, "r²SCAN": 4.2}}, {"charge": -1, "net_spin_μB": 0, "structure_in_HSE06": "One Ag lies 0.66 Å from a 4-fold site of Zn, with 4 O at 1.88 to 2.29 Å. A 4-fold site of Zn is empty, 2.57 Å from the Ag.", "relaxation_energy_eV": {"HSE06": 0.89, "DD-r²SCAN": 0.98, "HISS": 1.09, "r²SCAN": 0.24}, "phonon_energy_meV": {"HSE06": 33, "DD-r²SCAN": 35, "HISS": 36, "r²SCAN": 19}, "Huang_Rhys_factor": {"HSE06": 23.0, "DD-r²SCAN": 25.0, "HISS": 28.0, "r²SCAN": 4.7}}], "electron_capture": {"reaction": "Ag_Zn–v_Zn(0) + e⁻ → Ag_Zn–v_Zn(-1)", "centre": "neutral", "energy_released_eV": {"HSE06": 1.82, "DD-r²SCAN": 2.11, "HISS": 2.22, "r²SCAN": 1.12}, "barrier_rests_on_an_extended_curve_in": "r²SCAN", "Marcus's_barrier_eV": {"HSE06": 0.37, "DD-r²SCAN": 0.41, "HISS": 0.36, "r²SCAN": 0.84}, "emitted_light_eV": {"HSE06": 0.93, "DD-r²SCAN": 1.13, "HISS": 1.13, "r²SCAN": 0.88}, "its_width_at_0_K_eV": {"HSE06": 0.44, "DD-r²SCAN": 0.46, "HISS": 0.49, "r²SCAN": 0.29}, "absorbed_light_that_frees_the_carrier_eV": {"HSE06": 2.45, "DD-r²SCAN": 2.92, "HISS": 3.15}, "direct_multiphonon_cross_section_at_300_K_cm²": {"HSE06": 5.7e-19, "DD-r²SCAN": 4.5e-20, "HISS": 1.8e-19, "r²SCAN": 6.6e-21}, "its_range_among_the_hybrids_in_decades": 1.1, "in_HSE06": {"coupling_eV_per_u½Å": 0.02, "coupling_taken_at": "Ag_Zn–v_Zn(0)", "Sommerfeld_factor_at_300_K": 1.0, "coefficient_at_300_K_cm³_per_s": 1.4e-11, "cross_section_cm²": {"150 K": 9.2e-20, "450 K": 2.3e-18}, "its_activation_energy_near_300_K_eV": 0.09}}, "hole_capture": {"reaction": "Ag_Zn–v_Zn(-1) + h⁺ → Ag_Zn–v_Zn(0)", "centre": "attractive", "energy_released_eV": {"HSE06": 0.73, "DD-r²SCAN": 1.24, "HISS": 1.24, "r²SCAN": 0.14}, "barrier_rests_on_an_extended_curve_in": "HSE06, DD-r²SCAN and HISS", "barrier_on_the_curves_eV": {"HSE06": 0.0, "DD-r²SCAN": 0.08, "HISS": 0.03, "r²SCAN": 0.01}, "Marcus's_barrier_eV": {"HSE06": 0.0, "DD-r²SCAN": 0.03, "HISS": 0.01, "r²SCAN": 0.01}, "emitted_light_eV": {"HSE06": 0.1, "DD-r²SCAN": 0.43, "HISS": 0.31}, "absorbed_light_that_frees_the_carrier_eV": {"HSE06": 1.61, "DD-r²SCAN": 2.22, "HISS": 2.33, "r²SCAN": 0.38}, "direct_multiphonon_cross_section_at_300_K_cm²": {"HSE06": 2.2e-14, "DD-r²SCAN": 3.3e-15, "HISS": 1e-14, "r²SCAN": 3.6e-15}, "its_range_among_the_hybrids_in_decades": 0.8, "in_HSE06": {"coupling_eV_per_u½Å": 0.0083, "coupling_taken_at": "Ag_Zn–v_Zn(0)", "Sommerfeld_factor_at_300_K": 15.0, "coefficient_at_300_K_cm³_per_s": 2e-07, "cross_section_cm²": {"150 K": 4.9e-14, "450 K": 1.3e-14}, "its_activation_energy_near_300_K_eV": -0.03}}, "agreement_between_methods": {"the_level_lies": {"in the gap's lower half": "HSE06, DD-r²SCAN, HISS and r²SCAN"}, "the_lower_barrier_on_the_curves_is": {"the hole's": "HSE06, DD-r²SCAN, HISS and r²SCAN"}, "the_electron's_capture_is": {"inverted": "HSE06, DD-r²SCAN, HISS and r²SCAN"}, "the_hole's_capture_is": {"inverted": "HSE06, DD-r²SCAN and HISS", "not inverted": "r²SCAN"}, "range_of_λ_among_the_hybrids_as_percent_of_its_mean": 28}, "atoms_in_HSE06": {"orbital_that_takes_the_carrier": "By Löwdin's projections at x = 0.5 and one k-point, which can make like atoms differ, it has 73% on O5 (mostly p), and 4% on the half of the atoms that is furthest from the defect.", "bonds_and_near_distances_that_change_most_Å_from_0_to_-1": ["O5–Zn3 2.010 → 1.879", "O5–Zn2 2.012 → 1.882", "Zn1–O5 2.012 → 1.882", "O3–O1 3.691 → 3.772", "O4–O1 3.692 → 3.771", "O5–O1 3.641 → 3.712", "Zn4–O10 1.974 → 2.037", "Zn2–O9 1.970 → 2.032", "Zn1–O8 1.971 → 2.031"], "shortest_distances_between_a_vacancy's_neighbours_Å": ["O–O 3.35 → 3.40 (3.24 in the perfect crystal)", "O–O 3.52 → 3.55 (3.21 in the perfect crystal)", "O–O 3.52 → 3.55 (3.21 in the perfect crystal)", "O–O 3.64 → 3.71 (3.21 in the perfect crystal)", "O–O 3.69 → 3.77 (3.24 in the perfect crystal)", "O–O 3.69 → 3.77 (3.24 in the perfect crystal)"], "columns": "atom | place at x = 0, in Å from the defect's middle | move to x = 1, in Å | moments at x = 0 and 1, in μB | Bader charges likewise", "nearest_atoms": ["Ag1 | 0.00 -0.69 -1.07 | 0.00 -0.01 -0.02 | 0.00 0.00 | 1.17 1.17", "O1 | 0.00 -1.70 0.53 | 0.00 -0.06 -0.06 | 0.00 0.00 | -1.04 -1.04", "O2 | 0.00 0.83 -2.32 | 0.00 0.01 -0.01 | 0.00 0.00 | -1.15 -1.16", "O3 | 1.67 1.59 0.36 | 0.03 0.02 -0.04 | 0.01 0.00 | -1.27 -1.27", "O4 | -1.68 1.59 0.35 | -0.03 0.02 -0.03 | 0.01 0.00 | -1.27 -1.27", "O5 | 0.00 0.66 3.31 | 0.00 -0.01 -0.01 | 0.83 0.00 | -0.77 -1.29", "O6 | 1.59 -2.00 -2.07 | 0.00 0.00 -0.01 | 0.00 0.00 | -1.20 -1.20", "O7 | -1.59 -2.01 -2.07 | 0.00 0.00 -0.01 | 0.00 0.00 | -1.20 -1.20", "Zn1 | -1.71 1.66 3.67 | 0.11 -0.07 -0.03 | 0.02 0.00 | 1.32 1.30", "Zn2 | 1.71 1.66 3.67 | -0.11 -0.07 -0.03 | 0.02 0.00 | 1.32 1.30", "Zn3 | 0.00 -1.32 3.67 | 0.00 0.13 -0.02 | 0.02 0.00 | 1.33 1.31", "O8 | -1.61 1.60 5.64 | -0.03 0.02 0.04 | 0.03 0.00 | -1.29 -1.31", "O9 | 1.61 1.61 5.64 | 0.03 0.02 0.03 | 0.03 0.00 | -1.30 -1.31", "Zn4 | 0.00 0.67 6.29 | 0.00 0.00 -0.10 | 0.00 0.00 | 1.31 1.31", "O10 | 0.00 0.70 8.27 | 0.00 0.00 -0.03 | 0.00 0.00 | -1.31 -1.31"]}, "curves_in_HSE06": {"columns": "x | Q in u½Å | the cell's energy in eV above its own minimum, of Ag_Zn–v_Zn(0) | of Ag_Zn–v_Zn(-1). Brackets mark a point that the curve leaves out, as one charge's electrons are changing their state there or before it, and a dash one that wasn't obtained.", "points": ["-2.39 | -5.75 | 2.583 | (5.048)", "-1.72 | -4.15 | 1.387 | 3.601", "-1.11 | -2.67 | 0.591 | 2.405", "-0.53 | -1.28 | 0.139 | 1.426", "0.00 | 0.00 | 0.000 | 0.678", "0.25 | 0.60 | 0.031 | 0.397", "0.50 | 1.20 | 0.122 | 0.182", "0.75 | 1.80 | 0.264 | 0.047", "1.00 | 2.41 | (0.421) | 0.000", "1.44 | 3.45 | (0.664) | 0.154", "1.85 | 4.45 | – | 0.620", "2.25 | 5.42 | – | 1.423", "2.65 | 6.38 | – | 2.628"]}, "host_crystal": {"primitive_cell_Å": ["3.2354 0.0000 0.0000", "-1.6177 2.8020 0.0000", "0.0000 0.0000 5.2115"], "supercell_matrix": [[2, 4, -1], [1, -3, -1], [-4, -3, -1]], "nearest_image_Å": 12.4, "means_over_directions_in_r²SCAN": {"optical_permittivity": 4.36, "static_permittivity": 9.08, "mean_longitudinal_optical_phonon_meV": 70}, "masses_of_one_band_and_valley_in_HSE06": {"electron": {"density_of_states": 0.25, "harmonic_mean": 0.25}, "hole": {"density_of_states": 1.7, "harmonic_mean": 0.7}}}, "notes_on_the_results": {"notes_with_values_in_HSE06_unless_they_name_another_method": ["At the other charge's structure Ag_Zn–v_Zn(-1) has a lower electronic state than the one whose values are given: by 0.08 eV in HSE06 (net spin 0 μB), 0.39 eV in DD-r²SCAN (net spin 0 μB) and 0.47 eV in HISS (net spin 2 μB).", "In HSE06 the carrier changes its orbital on the defect between the minima. The curves keep to one orbital, so barriers beyond that change are less sure.", "In r²SCAN the carrier's orbital reaches across much of the cell, so its values may depend on the cell's size."]}, "run_times": ["HSE06 relaxation and search for lower electronic states in our DFT code, 3 runs (139 atoms): 26 to 37 s each on one H100.", "HSE06 in our DFT code: both charges' relaxations, the points of both curves, and the searches for lower electronic states (139 atoms): 196 s on one H100.", "HSE06 relaxation of the perfect supercell, and band edges in the primitive cell, in our DFT code (140 atoms): 13 s on one H200.", "HSE06 electron–phonon couplings with the band edges in our DFT code (139 atoms): 113 s on one H100.", "DD-r²SCAN in our DFT code: both charges' relaxations, the points of both curves, and the searches for lower electronic states (139 atoms): 374 s on one H100.", "DD-r²SCAN relaxation of the perfect supercell, and band edges in the primitive cell, in our DFT code (140 atoms): 17 s on one H200.", "HISS in our DFT code: both charges' relaxations, the points of both curves, and the searches for lower electronic states (139 atoms): 283 s on one H100.", "HISS relaxation of the perfect supercell, and band edges in the primitive cell, in our DFT code (140 atoms): 26 s on one H200.", "r²SCAN in our DFT code: both charges' relaxations, the points of both curves, and the searches for lower electronic states (139 atoms): 938 s on 32 vCPUs (AMD EPYC 9755).", "r²SCAN relaxation of the perfect supercell, and band edges in the primitive cell, in our DFT code (140 atoms): 12 s on 32 vCPUs (AMD EPYC)."]}